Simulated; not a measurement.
{"formula": "Cu2ZnAl", "space_group": "Fm-3m", "property": "orbital make-up of the electronic states", "method": {"name": "r²SCAN, with Löwdin's projections of the states", "program": "our DFT code", "known_error": "In our tests on 61 crystals, our DFT code and VASP agreed within 0.05 eV on a centre and 1 point on a share nine times in ten, but another choice of orbitals often changes a share by 10 to 60% of itself, and typically moves a centre by 0.1 eV, or by 0.3 for an early metal's d and 0.7 for a metal's p."}, "notes": ["Our DFT code projects the states on free atoms' orbitals, made orthogonal by Löwdin's method, and our own script averages over energy, so counts and shares are approximate.", "A shell's centre is the mean energy of the middle 80% of its filled states, over all its element's atoms, and its marks are the means around their 10% and 90% points. Its count includes its share of the bonds, so a formally empty shell has one too.", "In our tests against measurement (in arXiv:1505.05245 and arXiv:2007.11150), r²SCAN put the d states of Zn and Cd 1.6 to 3.2 eV too high.", "Energies are from the Fermi level, and states are counted down to −12 eV, or −17 for Zn 3d and Al 3p. A shell may have gaps between its marks, so its centre is a mean and needn't be a level. Weight in a distant band can pull a mark far out, and the centre too.", "Densities of states are of both spins, and are converged to about 5%, except beside narrow peaks and in dips. Those at the Fermi level are averaged over about 0.1 eV, so beside a steep edge they take in its tail."], "caution": "Some of these results are doubtful; see the notes after them.", "structure": {"cell": {"a": 5.868}, "sites": [["Cu", "8c", 0.25, 0.25, 0.25], ["Zn", "4a", 0, 0, 0], ["Al", "4b", 0.5, 0.5, 0.5]], "relaxed_in": "r²SCAN", "starting_structure": "a calculated one from the Materials Project"}, "values": {"filled_shells": {"Cu 3d": {"electrons_per_atom": 9.8, "centre_eV": -4.03, "lower_mark_eV": -5.2, "upper_mark_eV": -3.1}, "Zn 3d": {"electrons_per_atom": 10.0, "centre_eV": -8.1, "lower_mark_eV": -8.4, "upper_mark_eV": -7.4}, "Al 3p": {"electrons_per_atom": 3.2, "centre_eV": -4.22, "lower_mark_eV": -8.4, "upper_mark_eV": -0.9}}, "states_at_the_fermi_level_per_eV_per_atom": 0.17, "mean_states_per_eV_per_atom_in_ranges_from_the_fermi_level": {"−1.5 to 0 eV": 0.24, "−0.3 to 0 eV": 0.19, "0 to 0.3 eV": 0.17, "0 to 1.5 eV": 0.19}, "shares_at_the_fermi_level_percent": {"Al 3p": 40, "Cu 3d": 14, "Zn 3d": 1, "the rest": 45}, "states_at_the_fermi_level_per_eV_per_atom_of_its_element": {"Cu 3d": 0.049, "Zn 3d": 0.007, "Al 3p": 0.28}}, "ground_state": {"method": "r²SCAN", "program": "our DFT code", "energy_above_hull_meV_per_atom": 12, "magnetic_order": "none"}, "notes_on_the_results": {"notes": ["Within 1.5 eV of the Fermi level the density of states, per eV and atom and averaged over about 0.1 eV, is highest (0.32) at the upper end of that range. Within 1.5 eV of the Fermi level it is lowest (0.13) at +0.65 eV.", "The rest of the states lies in shells that aren't named, such as most elements' outer s, or in no orbital, as between the atoms. At the Fermi level it is so large that the named shells are a poor description. Most metals' empty p shells aren't projected on, so their neighbours' counts and shares take in part of that weight."]}, "run_times": {"this_property": ["Our DFT code, r²SCAN single point with density of states (4 atoms, 11×11×11 k-mesh, 19×19×19 k-mesh for the density of states): 9 s on 4 vCPUs (AMD EPYC)."]}}